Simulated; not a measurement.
{"material": "Al0.75Sc0.25N with O on 6.25% of the anion sites and compensating vacancies on 2.08% of the cation sites, as a (0001) film at -2% biaxial strain", "series": ["Al0.75Sc0.25N with 3 O on anion sites and 1 cation vacancy, in a cell of 48 formula units, as a film: the strain changes"], "method": "Plane-wave PAW DFT in our DFT code, with static nuclei, in a neutral periodic cell of 48 formula units, Al35Sc12N45O3. Structures were searched with the learned potential PET-MAD, which also proposed the steps, and relaxed on r²SCAN+rVV10's forces at the k-point (¼, ¼, ¼). Values in r²SCAN, PBEsol and LDA are each relaxed again in that functional, on its own lattice, and HSE06's are single points on the r²SCAN+rVV10 structures. Energies, gaps and charges are taken on four k-points that include Γ, after a search for lower electronic states, which also tries spin in the main method, and in the others if the gap is narrow. A gap is between the last filled and the first empty level there, a defect's included. The smooth cutoff is centred at 570 eV, or 510 eV in HSE06. The film is a bulk cell with no surfaces, whose plane is held at this strain from the same composition's stress-free wurtzite phase (positive is tensile). Its height is free. The cations are in one fixed quasi-random arrangement. Coordinations are Hoppe's effective ones, with their weighted bond lengths. PET-MAD tried each compensating vacancy or guest anion on each site in turn, separately in each stress-free phase. The layered structure is the wurtzite's own cell, relaxed with each column's mean buckling held at zero, so it needn't be a minimum. Two cells' levels are lined up by the mean electrostatic potential at their N atoms. There is no vibrational, surface or interface energy.", "known_errors": ["The checks against measurements give mean differences, for r²SCAN+rVV10 unless another method is named. Our marks were set beforehand. A value's is in brackets, and changes between compositions or stresses have to be within 50% of their size, with 80% going the right way.", "The lattice constant a, against AlScN and GaScN films: 0.8% off on 13 values (mark 1%); the changes are 31% off; 9 of 9 go the right way. This met our marks.", "The ratio c/a, against AlScN, AlBN, GaScN and ZnMgO films: 0.9% off on 20 values (mark 1.5%); the changes are 33% off; 12 of 12 go the right way. This met our marks.", "The HSE06 gap, against AlScN, AlBN, AlYN and ZnMgO films: 12% off on 13 values (mark 10%); the changes are 39% off; 7 of 8 go the right way. This missed our marks.", "The dopant's share past which rock salt is lower than wurtzite, against where it first appears in films: 33% off on 4 values (mark 25%). This missed our marks. It's 49% against 35 to 40% in AlScN, 37% against 58% in ZnMgO, and 19% against 30% in AlCrN.", "Other dopants weren't checked, nor the effects of vacancies or strain.", "VASP's r²SCAN+rVV10 differs by 1% on 7 energies (of 339 meV per formula unit on average).", "In undoped crystals, on 33 energies (of 350 meV per formula unit on average), the differences from the RPA are 3% for r²SCAN+rVV10, 5% for r²SCAN, 9% for PBEsol, 6% for LDA and 4% for HSE06.", "A doped cell's stress-free phases are searched twice, the second time harder. So a lower form may remain.", "Another quasi-random arrangement of the dopants changed 36 energies between phases by 5% on average, and 27 meV per formula unit at most."], "energy_over_the_wurtzite_phase_meV_per_formula_unit": {"layered hexagonal (held flat)": {"r²SCAN+rVV10": 427.2, "r²SCAN": 433.3, "PBEsol": 382.3, "LDA": 385.6, "HSE06": 425.7, "methods_agree_on_the_sign": "yes"}}, "lowest_of_these": {"r²SCAN+rVV10": "wurtzite", "r²SCAN": "wurtzite", "PBEsol": "wurtzite", "LDA": "wurtzite", "HSE06": "wurtzite"}, "changes": {"from": "Al0.75Sc0.25N with O on 6.25% of the anion sites and compensating vacancies on 2.08% of the cation sites, as a (0001) film at 0% biaxial strain", "the layered hexagonal (held flat) phase's energy over the wurtzite phase's, in meV per formula unit": {"r²SCAN+rVV10": 144.3, "r²SCAN": 141.5, "PBEsol": 140.6, "LDA": 146.6, "HSE06": 141.9, "methods_agree_on_the_sign": "yes"}, "the wurtzite phase's gap, in eV": {"r²SCAN+rVV10": 0.04, "r²SCAN": 0.04, "PBEsol": 0.08, "LDA": 0.09, "HSE06": 0.04, "methods_agree_on_the_sign": "yes"}, "the wurtzite phase's last filled and first empty levels, in eV": {"HSE06": [-0.02, 0.01]}}, "phases": {"wurtzite": {"search": "PET-MAD relaxed 17 starts, of which 17 kept this phase, and r²SCAN+rVV10 refined 1.", "r²SCAN+rVV10": {"a_A": 3.157, "c_A": 5.092, "c_over_a": 1.613, "mean_u": 0.385, "least_and_most_buckling_of_a_column_A": [0.1, 0.69], "volume_per_cation_site_A3": 21.97, "by_element": {"Al": {"coordination": 4.0, "bond_A": 1.88, "bader_charge_e": 2.5}, "Sc": {"coordination": 4.0, "bond_A": 2.055, "bader_charge_e": 1.89}, "N": {"coordination": 3.8, "bond_A": 1.91, "bader_charge_e": -2.34}, "O": {"coordination": 2.8, "bond_A": 1.865, "bader_charge_e": -1.59}}, "mean_stress_in_the_plane_GPa": -7.4}, "r²SCAN": {"a_A": 3.16, "c_A": 5.101}, "PBEsol": {"a_A": 3.163, "c_A": 5.092}, "LDA": {"a_A": 3.139, "c_A": 5.047}, "gap_eV": {"r²SCAN+rVV10": 3.77, "r²SCAN": 3.78, "PBEsol": 3.33, "LDA": 3.33, "HSE06": 4.66}, "lowest_sites_found": [{"what": "cation vacancy", "bonded_sites": ["N", "O", "O", "O"]}, {"what": "O", "bonded_sites": ["Al", "Al", "Al", "vacancy"], "nearest_vacancy_A": 1.9}, {"what": "O", "bonded_sites": ["Al", "Sc", "Sc", "vacancy"], "nearest_vacancy_A": 1.9}, {"what": "O", "bonded_sites": ["Al", "Sc", "Sc", "vacancy"], "nearest_vacancy_A": 1.9}]}, "layered hexagonal (held flat)": {"r²SCAN+rVV10": {"a_A": 3.157, "c_A": 4.58, "c_over_a": 1.451, "mean_u": 0.5, "least_and_most_buckling_of_a_column_A": [0.0, 0.0], "volume_per_cation_site_A3": 19.77, "by_element": {"Al": {"coordination": 3.2, "bond_A": 1.793, "bader_charge_e": 2.52}, "Sc": {"coordination": 4.1, "bond_A": 2.002, "bader_charge_e": 1.85}, "N": {"coordination": 3.2, "bond_A": 1.831, "bader_charge_e": -2.35}, "O": {"coordination": 2.2, "bond_A": 1.801, "bader_charge_e": -1.6}}, "mean_stress_in_the_plane_GPa": -39.4}, "r²SCAN": {"a_A": 3.16, "c_A": 4.607}, "PBEsol": {"a_A": 3.163, "c_A": 4.554}, "LDA": {"a_A": 3.139, "c_A": 4.494}, "gap_eV": {"r²SCAN+rVV10": 2.31, "r²SCAN": 2.36, "PBEsol": 1.85, "LDA": 1.77, "HSE06": 3.12}, "last_filled_and_first_empty_levels'_shifts_from_the_wurtzite_phase_eV": {"HSE06": [1.14, -0.4]}}}, "r²SCAN+rVV10_structure_of_the_wurtzite_phase": {"cell_A": [[9.471, 0.0, 0.0], [0.0, 10.936, 0.0], [0.0, 0.0, 10.184]], "fractional_positions": {"Al": "0.9993 0.0013 0.0000; 0.1558 0.2514 0.0014; 0.9983 0.1636 0.2503; 0.1636 0.4144 0.2535; 0.9931 0.0001 0.5017; 0.1510 0.2506 0.5015; 0.9920 0.1665 0.7520; 0.1536 0.4135 0.7479; 0.9971 0.4979 0.9968; 0.0037 0.6686 0.2510; 0.1579 0.9187 0.2555; 0.9925 0.4982 0.5054; 0.1545 0.7525 0.5054; 0.9916 0.6643 0.7476; 0.1586 0.9180 0.7480; 0.3286 0.1750 0.2613; 0.5055 0.4110 0.2669; 0.5086 0.2460 0.5005; 0.5067 0.7520 0.9929; 0.5059 0.9205 0.2557; 0.5122 0.7517 0.5073; 0.5061 0.9152 0.7463; 0.8333 0.2491 0.9994; 0.6691 0.1618 0.2584; 0.6746 0.9971 0.5027; 0.8327 0.2488 0.5045; 0.6726 0.1644 0.7482; 0.8354 0.4160 0.7532; 0.6708 0.5046 0.9976; 0.8408 0.7487 0.9982; 0.8383 0.9178 0.2533; 0.6766 0.5015 0.5083; 0.8346 0.7492 0.5014; 0.6780 0.6709 0.7525; 0.8390 0.9149 0.7477", "Sc": "0.1673 0.7454 0.9925; 0.3322 0.0033 0.0076; 0.4993 0.2659 0.0073; 0.3323 0.9950 0.4850; 0.3262 0.1642 0.7394; 0.5029 0.4175 0.7390; 0.3346 0.6714 0.2575; 0.3264 0.4911 0.4792; 0.3332 0.6683 0.7311; 0.6747 0.9990 0.9969; 0.8379 0.4134 0.2473; 0.6677 0.6696 0.2429", "N": "0.0000 0.0020 0.1882; 0.1616 0.2509 0.1890; 0.9936 0.1623 0.4381; 0.1365 0.4068 0.4365; 0.9974 0.0044 0.6884; 0.1442 0.2536 0.6862; 0.9953 0.1657 0.9404; 0.0158 0.5080 0.1798; 0.1584 0.7587 0.1941; 0.9971 0.6620 0.4403; 0.1453 0.9111 0.4391; 0.9954 0.5007 0.6921; 0.1456 0.7558 0.6925; 0.9897 0.6550 0.9315; 0.1577 0.9237 0.9335; 0.3313 0.0044 0.2219; 0.5015 0.2460 0.2112; 0.3279 0.1844 0.4494; 0.5237 0.4095 0.4546; 0.3324 0.9818 0.6908; 0.5125 0.2387 0.6845; 0.3216 0.1810 0.9431; 0.3362 0.4885 0.2517; 0.4989 0.7671 0.1758; 0.3334 0.6846 0.4680; 0.5199 0.9096 0.4394; 0.3142 0.4882 0.6879; 0.5219 0.7539 0.6902; 0.5010 0.9113 0.9302; 0.6704 0.9994 0.2015; 0.8320 0.2356 0.1858; 0.6719 0.1612 0.4447; 0.8321 0.4138 0.4508; 0.6733 0.9990 0.6928; 0.8321 0.2513 0.6920; 0.6718 0.1754 0.9328; 0.8325 0.4151 0.9448; 0.6544 0.4912 0.1806; 0.8485 0.7567 0.1847; 0.6704 0.6638 0.4470; 0.8350 0.9132 0.4412; 0.6840 0.5101 0.6931; 0.8362 0.7528 0.6878; 0.6727 0.6690 0.9435; 0.8499 0.9081 0.9332", "O": "0.1359 0.4030 0.9289; 0.5204 0.4307 0.9331; 0.3514 0.6796 0.9316"}}, "run_times": ["one phase's search with PET-MAD, and its r²SCAN+rVV10 relaxations in our DFT code, 2 runs (95 atoms): 926 to 4,198 s each on 4 vCPUs (AMD EPYC).", "one phase's r²SCAN+rVV10 relaxations in our DFT code as a clamped film, with starts and steps from PET-MAD (95 atoms): 191 s on 8 vCPUs (Intel Xeon).", "one route's r²SCAN+rVV10 relaxations and elastic bands in our DFT code, with starts and steps from PET-MAD (95 atoms): 598 s on 8 vCPUs (AMD EPYC 9755).", "r²SCAN+rVV10 single points in our DFT code, with a search for lower electronic states and Bader charges (95 atoms): 512 s on 8 vCPUs (AMD EPYC 9755).", "the phases, bands and saddle relaxed again in r²SCAN, in our DFT code, with steps from PET-MAD (95 atoms): 440 s on 8 vCPUs (AMD EPYC 9755).", "r²SCAN single points in our DFT code, with a search for lower electronic states (95 atoms): 253 s on 8 vCPUs (AMD EPYC 9755).", "the phases, bands and saddle relaxed again in PBEsol, in our DFT code, with steps from PET-MAD (95 atoms): 422 s on 8 vCPUs (AMD EPYC 9755).", "PBEsol single points in our DFT code, with a search for lower electronic states (95 atoms): 49 s on 8 vCPUs (AMD EPYC 9755).", "the phases, bands and saddle relaxed again in LDA, in our DFT code, with steps from PET-MAD (95 atoms): 541 s on 8 vCPUs (AMD EPYC 9755).", "LDA single points in our DFT code, with a search for lower electronic states (95 atoms): 48 s on 8 vCPUs (AMD EPYC 9755).", "HSE06 single points in our DFT code, with a search for lower electronic states (95 atoms): 26 s on one H100."]}